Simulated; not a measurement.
{"formula": "Nb6RuPt", "space_group": "Pm-3", "property": "Mössbauer parameters", "of": {"nucleus": "99Ru"}, "method": {"name": "r²SCAN", "program": "dft", "known_error": "In our tests its isomer shifts missed 11 measured ones by 0.06 mm/s on average, of a range of 1.9."}, "notes": ["The parameters are for atoms at rest. Velocities are for the γ ray of 89.4 keV.", "The isomer shift is against Ru metal, from the density at the nucleus by a straight line that is fitted to the measured shifts of 11 sites. Four of those are complex ions, which we calculated in salts of our own choice.", "The values leave out spin–orbit coupling."], "structure": {"cell": {"a": 5.159}, "sites": [["Nb", "6f", 0.2476, 0, 0.5], ["Ru", "1a", 0, 0, 0], ["Pt", "1b", 0.5, 0.5, 0.5]], "relaxed_in": "r²SCAN", "starting_structure": "a calculated one, made by putting other elements into a structure from the Materials Project or the Crystallography Open Database and relaxing it with the learned potential PET-OMat"}, "values": {"sites": {"Ru": {"isomer_shift_mm_per_s": 0.15, "quadrupole_coupling_mm_per_s": 0}}}, "ground_state": {"method": "r²SCAN", "program": "dft", "energy_above_hull_meV_per_atom": 0, "magnetic_order": "none"}, "notes_on_the_results": {"notes": ["By Löwdin's projections, Ru's d orbitals hold 7.21 electrons. These counts move charge from anions to cations, so they compare only between sites with like neighbours, and to about 0.03 electron."]}, "run_times": {"this_property": ["r²SCAN single point with electric field gradients (8 atoms, 2,662 k-points): 11 s on 16 vCPUs (AMD EPYC).", "r²SCAN single point with electric field gradients (8 atoms, 1,372 k-points): 16 s on 4 vCPUs (AMD EPYC).", "r²SCAN single point (8 atoms, 686 k-points): 17 s on 4 vCPUs (AMD EPYC).", "Together these used 5.1 vCPU-minutes."]}}